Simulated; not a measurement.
{"formula": "MgHgSi2P4", "space_group": "I-4", "property": "dielectric response", "method": {"name": "r²SCAN perturbation theory, at 0 K", "program": "dft", "known_error": "In our tests against measurements, in r²SCAN, electronic permittivities of main-group and closed-shell compounds were typically 4% too high (65 crystals), and static ones under 20 were 4% off (85, mostly measured at room temperature)."}, "notes": ["The indices and the reflectance, at normal incidence, hold well below the gap and above the vibrations, and the polarisability is by Clausius and Mossotti's relation. A single permittivity is a mean over directions, and the single index and the reflectance follow from the mean electronic permittivity. The principal indices are listed lowest first, and the birefringence is their spread.", "Tensors have x along a and y in the plane of a and b, and a Born tensor is that of the atom at its site's listed position, with a row for each direction of the field. An element's sites are numbered in the structure's order.", "The listed frequencies are harmonic, at Γ and transverse, with each degenerate set given once. Stability away from Γ wasn't calculated.", "The static permittivity is for a cell that keeps its shape, so it leaves out any part from a piezoelectric strain.", "The values leave out spin–orbit coupling.", "The remaining notes are on the crystal's structure and ground state.", "The gap in r²SCAN is typically 20 to 30% too narrow, by our tests."], "caution": "Some of these results are doubtful; see the notes after them.", "structure": {"cell": {"a": 5.674, "c": 10.428}, "sites": [["Mg", "2a", 0, 0, 0], ["Hg", "2c", 0, 0.5, 0.25], ["Si", "2b", 0, 0, 0.5], ["Si", "2d", 0, 0.5, 0.75], ["P", "8g", 0.2064, 0.2533, 0.6231]], "relaxed_in": "r²SCAN", "starting_structure": "a calculated one from the Open Quantum Materials Database"}, "values": {"static_permittivity": 12.7, "electronic_permittivity": 9.74, "ionic_permittivity": 2.96, "refractive_index": 3.12, "principal_refractive_indices": [3.071, 3.146, 3.146], "birefringence": 0.076, "reflectance_below_the_gap": 0.265, "electronic_polarisability_Å3_per_formula_unit": 29.8, "static_permittivity_tensor": [[13.0, 0, 0], [0, 13.0, 0], [0, 0, 12.2]], "electronic_permittivity_tensor": [[9.9, 0, 0], [0, 9.9, 0], [0, 0, 9.43]], "born_charges_e": [{"site": "Mg", "mean": 2.01, "tensor": [[2.1, 0.02, 0], [-0.02, 2.1, 0], [0, 0, 1.82]]}, {"site": "Hg", "mean": 2.14, "tensor": [[2.37, 0.01, 0], [-0.01, 2.37, 0], [0, 0, 1.68]]}, {"site": "Si1", "mean": 2.4, "tensor": [[2.08, 0.16, 0], [-0.16, 2.08, 0], [0, 0, 3.05]]}, {"site": "Si2", "mean": 2.28, "tensor": [[2.47, 0.43, 0], [-0.43, 2.47, 0], [0, 0, 1.9]]}, {"site": "P", "mean": -2.21, "tensor": [[-2.18, -0.06, 0.14], [0.25, -2.33, -0.32], [-0.03, -0.2, -2.11]]}], "infrared_active_frequencies_cm-1": [70, 71, 170, 182, 249, 288, 343, 360, 442, 449, 479, 479], "permittivity_that_each_adds": [0.47, 0.15, 0.01, 0.25, 0.19, 0.23, 0.29, 0.23, 0.03, 0.18, 0.67, 0.26], "other_optical_frequencies_cm-1": [292, 322, 381], "highest_polar_longitudinal_frequency_cm-1": 507}, "ground_state": {"method": "r²SCAN", "program": "dft", "energy_above_hull_meV_per_atom": 0, "magnetic_order": "none"}, "notes_on_the_results": {"notes": ["The k-mesh may be coarse for the vibrations. It wasn't refined further, since a small error in their forces would change the static permittivity by under 4%.", "Of the 2.96 that the ions add to the mean permittivity, 0.67 comes from the vibration at 479 cm⁻¹ (kinetic energy 53% Si and 46% P), 0.47 from that at 70 cm⁻¹ (41% Hg, 33% P, 15% Mg and 12% Si) and 0.29 from that at 343 cm⁻¹ (56% Mg and 34% P). The polar vibrations' mean frequency, weighted by what each adds and taken over inverse squares, is 141 cm⁻¹.", "The lowest optical vibration's kinetic energy is 41% Hg, 33% P, 15% Mg and 12% Si, and the highest one's 53% P and 47% Si."]}, "run_times": {"this_property": ["r²SCAN DFPT Γ-point phonons, permittivity and Born charges with their ground state (8 atoms, 5×5×5 k-mesh, 5×5×5 k-mesh for the density and further k-points of its own for the field's response): 26 s on 16 vCPUs (AMD EPYC)."]}}